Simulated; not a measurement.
{"formula": "Sr6PdPt", "space_group": "Amm2", "property": "one free layer's structure and bands, and the energy to peel it off the crystal", "method": {"name": "r²SCAN+rVV10", "program": "dft", "known_error": "In our tests its exfoliation energies lay within the wide scatter of measurements for three crystals and 35% under the one measurement for a fourth, and of gapless layers only graphene has been compared, whose work function it put 0.3 eV too low."}, "notes": ["The layer is polar, so its work functions are for its lower face and then its upper one, by the heights in its structure.", "The layer's values leave out spin–orbit coupling.", "The layer was relaxed with about 14 Å of vacuum between its images, keeping its symmetry, and wasn't tested for distortions or unstable vibrations. Its cell is converged to about 0.3% by its stress, with any steps made between relaxations in fixed cells.", "The space group and the ground state are the bulk crystal's, as are the sizes of the errors in the later notes, though their warnings about the method hold for the layer too."], "caution": "Some of these results are doubtful; see the notes after them.", "structure": {"free_layer": {"layer_group_in_its_standard_setting": "pmm2", "cell": {"a": 4.273, "b": 10.246, "gamma": 90.0}, "columns": ["element", "x", "y", "height_Å"], "atoms": [["Sr", 0.0, 0.0, -2.27], ["Sr", 0.5, 0.3258, -1.357], ["Sr", 0.5, 0.6742, -1.357], ["Sr", 0.0, 0.1808, 1.372], ["Sr", 0.0, 0.8192, 1.372], ["Sr", 0.5, 0.5, 2.27], ["Pd", 0.5, 0.0, -0.148], ["Pt", 0.0, 0.5, 0.175]], "relaxed_in": "r²SCAN+rVV10"}, "bulk_crystal": {"cell": {"a": 10.134, "b": 4.281, "c": 14.021}, "sites": [["Sr", "2a", 0, 0, 0], ["Sr", "2b", 0.5, 0, 0.1706], ["Sr", "4c", 0.1827, 0, 0.7332], ["Sr", "4c", 0.3232, 0, 0.4334], ["Pd", "2a", 0, 0, 0.3416], ["Pt", "2b", 0.5, 0, 0.8247]], "relaxed_in": "r²SCAN+rVV10", "starting_structure": "a calculated one from the Open Quantum Materials Database"}}, "values": {"exfoliation_energy_meV_per_Å2": 50.1, "exfoliation_energy_meV_per_atom": 272, "layer_band_gap_eV": 0.0, "layer_states_at_fermi_level_per_eV_per_atom": 0.7, "layer_work_function_eV": [2.76, 2.75], "layer_step_in_vacuum_level_eV": 0.01, "layer_magnetic_order": "none", "layer_thickness_between_outermost_nuclei_Å": 4.54, "layer_strain_when_freed_percent": {"least": -0.2, "greatest": 1.1}, "layer_spacing_in_the_crystal_Å": 7.01, "shortest_contact_between_layers_Å": 4.32}, "ground_state": {"method": "r²SCAN+rVV10", "program": "dft", "energy_above_hull_meV_per_atom": 19, "magnetic_order": "none"}, "notes_on_the_results": {"notes": ["Those differ slightly, which adds to the error of any difference between the runs, and can by itself fail a check.", "The shortest contact between the crystal's layers is Sr–Sr, which may be partly a chemical bond, unlike those in the van der Waals crystals of our tests."]}, "run_times": {"this_property": ["r²SCAN+rVV10 single point, 9 runs (8 atoms, 780 k-points): 30 to 61 s each on 16 vCPUs (AMD EPYC), summing to 7.4 min.", "r²SCAN+rVV10 single point, 2 runs (8 atoms, 78 k-points, cell with vacuum): 93 s to 1.7 min each on 4 vCPUs (AMD EPYC).", "r²SCAN+rVV10 single point, 2 runs (8 atoms, 78 k-points, spin-polarised, cell with vacuum): 4.0 to 4.4 min each on 16 vCPUs (AMD EPYC).", "r²SCAN+rVV10 relaxation in a fixed cell, 4 runs (8 atoms, 78 k-points, cell with vacuum): from 83 s (3 steps) to 2.4 min (6 steps) on 16 vCPUs (AMD EPYC), summing to 6.8 min.", "r²SCAN+rVV10 single point with band energies (8 atoms, 78 k-points, bands at 90 k-points, cell with vacuum): 93 s on 16 vCPUs (AMD EPYC).", "Together these used 6.6 vCPU-hours."]}}